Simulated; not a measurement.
{"step": "HCOOH* → CHOH* + O*", "covered_by": "PF3*, 3 in the cell, or 2.9 a nm²", "face": "Ir(111)", "about": "Part of a network of reactions for the thermal atomic layer deposition of Ir on itself. The slab was cut from the crystal at rev-vdW-DF2's lattice (a = 3.859 Å), and is 11.1 Å thick, with its lowest 67% of atoms held. In rev-vdW-DF2's tests of this slab with Cl, CO and an adatom, a finer k-mesh than the energies' moved an energy of adsorption by up to 0.02 eV (1.0%), a wider cell (where the site was the same) by 0.05 eV (2.3%), and more held layers by 0.06 eV (2.9%), where the percentages are of those energies' mean size.", "method": "Plane-wave PAW DFT in our DFT code. rev-vdW-DF2 made the structures and vibrations, from starts that learned potentials proposed, and r²SCAN+rVV10, optB88-vdW and RPBE are single points on those structures. optB88-vdW is close kin to rev-vdW-DF2, so their agreement shows little. RPBE has no dispersion, so it binds large fragments too weakly, to the slab and to each other. A star marks what is adsorbed. Energies are electronic, with no zero-point energy unless they say so. PET-MAD ran with D3 dispersion. The slab is Ir96, with its lowest 64 atoms held, in a cell of 1.03 nm² by 27.5 Å, with a dipole correction. Its k-mesh is 2×2 shifted for structures and 3×3 shifted for energies, which are extrapolated from a Gaussian smearing of 0.2 eV. Each energy had a search for lower electronic states. rev-vdW-DF2's also tested for a magnet, and the other methods have spin only where it found one. In a bond or a structure the slab's atoms are marked (s) and the layer's (l), and z is from the slab's highest atom under the layer alone. Atoms count as bonded within 1.22 times the sum of their covalent radii plus 0.1 Å, and hollows of different stacking aren't told apart. Wavenumbers are with the slab held still, so by the reduced mass the stretch of a bond to one of its atoms is too low, by up to about half where that atom is much the lighter. The layer is held still too, so the stretch of a heavy atom's bond to one of its light atoms can be several times too low. The layer's copies are spectators, and whatever the equation names is added to them. Every structure has that same count, which stay whole on the slab but are arranged anew, and its energy is taken against the layer alone, as its own search arranged it, which needn't be the lowest way. What is added can squeeze the spectators into the rest of a small cell, which can cost more than on a wide face at this coverage. Only a metal atom that is added, bare or in a complex, may bond to spectators, and not if one of its ligands is their like. Any other bond to one counts as another species, and so as another step. Whether such a layer would form, or last at a process's temperature, isn't tested here. Each reactant and product is at its lowest found, in a cell of its own with the whole layer.", "the_layer_alone_in_rev-vdW-DF2": {"copies_by_their_bonds": {"P to 1 Ir": 3}}, "search": "The learned potential PET-MAD began 18 scans and 40 guesses with the bonds half made, tried tops in 64 further arrangements of the spectators, and refined the lowest. DFT tried 3 of its lowest paths, and a lower one may exist. Moves between sites, of the spectators too, are taken to be faster than the step.", "known_errors": ["Against 15 barriers of small molecules on Ru, Rh, Ir and NiAl, derived from measurements (three are those of functionals that match molecular beams, one of them RPBE), the mean absolute error was 0.41 eV (46% of the mean size) in rev-vdW-DF2, 0.50 (55%) in r²SCAN+rVV10, 0.35 (39%) in optB88-vdW and 0.16 (18%) in RPBE. On average rev-vdW-DF2 put the 7 from the gas 0.56 eV (77%) too low, the 5 splittings on the surface 0.29 eV (31%) too low and the 3 recombinations 0.28 eV (22%) too high. In rev-vdW-DF2, 29 differences between them of over 0.2 eV (0.87 on average) were 58% off, and 86% had the right sign. So rev-vdW-DF2 missed our pass mark (0.2 eV and 25%, with differences under 50% off and 85% right in sign). RPBE met it. Trends between faces are barely tested. No measured case had a halogen, a precursor or a large ligand, or was on Mo or a silicide.", "That check is of clean faces. Among spectators only two values were checked, water's binding among O on Ru and CO's barrier to burning among O on Rh (with 0.44 of a layer, against the measured 0.5), and the mean absolute error was 0.18 eV (20% of the mean size) in rev-vdW-DF2, 0.33 (37%) in r²SCAN+rVV10, 0.18 (21%) in optB88-vdW and 0.27 (30%) in RPBE. These are too few for a pass.", "A lower arrangement may exist. A fragment that is no step's reactant has seldom had such a start.", "Of 161 random states and tops on covered faces, a search twice as long from another seed found one lower by over 0.1 eV for 29 (18%), by 1.12 eV at most, and only a higher one for 25. It found one for 1 of the 2 that had none.", "In 14 random cases with no spin in the narrower cells, VASP's r²SCAN+rVV10 gave the saddles' heights over their two ends within 0.008 eV of this program's on average (1.0% of their mean size), and 0.04 eV at worst."], "outcome": "The top is a saddle that was converged on DFT's forces, with a negative curvature along its mode. DFT relaxations from its two sides gave the structures before and after it. Those could stop at 0.05 eV/Å, so either may be a shelf and no true minimum.", "top_above_the_reactants_eV": {"covered": {"rev-vdW-DF2": 0.98, "r²SCAN+rVV10": 0.99, "optB88-vdW": 1.0, "RPBE": 1.26, "range": "0.28 eV, 26% of their mean size (0.02 eV without RPBE)"}, "clean": {"rev-vdW-DF2": 0.9, "r²SCAN+rVV10": 0.94, "optB88-vdW": 0.92, "RPBE": 1.16}}, "top_above_the_free_molecule_eV": {"covered": {"rev-vdW-DF2": 0.22, "r²SCAN+rVV10": 0.03, "optB88-vdW": 0.18, "RPBE": 1.29, "range": "1.26 eV, 293% of their mean size (0.19 eV without RPBE)", "signs": "too near zero to tell"}, "clean": {"rev-vdW-DF2": 0.16, "r²SCAN+rVV10": -0.02, "optB88-vdW": 0.17, "RPBE": 1.1}}, "top_above_the_products_eV": {"covered": {"rev-vdW-DF2": 0.74, "r²SCAN+rVV10": 0.8, "optB88-vdW": 0.75, "RPBE": 0.84, "range": "0.10 eV, 13% of their mean size (0.06 eV without RPBE)"}, "clean": {"rev-vdW-DF2": 0.76, "r²SCAN+rVV10": 0.84, "optB88-vdW": 0.76, "RPBE": 0.84}}, "reaction_energy_eV": {"covered": {"rev-vdW-DF2": 0.24, "r²SCAN+rVV10": 0.19, "optB88-vdW": 0.25, "RPBE": 0.42, "range": "0.23 eV, 84% of their mean size (0.06 eV without RPBE)", "signs": "agree"}, "clean": {"rev-vdW-DF2": 0.15, "r²SCAN+rVV10": 0.1, "optB88-vdW": 0.16, "RPBE": 0.32}}, "rise_of_the_top_from_the_clean_face_eV": {"rev-vdW-DF2": 0.06, "r²SCAN+rVV10": 0.05, "optB88-vdW": 0.02, "RPBE": 0.18, "range": "0.16 eV, of values near zero (0.04 eV without RPBE)", "signs": "too near zero to tell"}, "rates": {"about": "By transition-state theory, at kT/h over the highest in free energy of the top and the two sides, with no tunnelling, diffusion or count of equivalent paths. Where two fragments meet, a constant is per site, and is to be multiplied by both coverages. The adsorbate's atoms vibrate harmonically on a rigid slab, with imaginary modes and those under 50 cm⁻¹ raised to that, which understates the entropy of what is loosely bound. They leave out the layer's own vibrations and the entropy of its arrangements.", "°C": [200, 300, 400], "forward": {"rev-vdW-DF2_zero_point_change_to_the_top_eV": -0.04, "rev-vdW-DF2_prefactor_over_the_top_at_300_°C_per_s": "7.7e+11", "log10_rate_constant_per_s": {"rev-vdW-DF2": [1.8, 3.6, 4.9], "r²SCAN+rVV10": [1.7, 3.5, 4.8], "optB88-vdW": [1.6, 3.4, 4.7], "RPBE": [-1.2, 1.1, 2.7], "range": [3.0, 2.5, 2.2], "range_without_RPBE": [0.2, 0.2, 0.2]}}, "backward": {"rev-vdW-DF2_zero_point_change_to_the_top_eV": -0.01, "rev-vdW-DF2_prefactor_over_the_top_at_300_°C_per_s": "1.5e+12", "log10_rate_constant_per_s": {"rev-vdW-DF2": [4.4, 5.8, 6.8], "r²SCAN+rVV10": [3.8, 5.3, 6.3], "optB88-vdW": [4.3, 5.7, 6.7], "RPBE": [3.4, 4.9, 6.0], "range": [1.0, 0.9, 0.8], "range_without_RPBE": [0.6, 0.5, 0.5]}}, "from_the_gas": {"about": "Of an ideal gas that is trapped at every collision, and then either leaves or takes this step, on 15 sites a nm². It assumes a free way to where the path begins, which may be a ready hole in the layer, so the real chance may be orders of magnitude lower.", "collisions_per_site_and_s_at_10_Pa": [12000.0, 11000.0, 10000.0], "log10_chance_per_collision_if_the_way_in_is_free": {"rev-vdW-DF2": [-7.3, -6.8, -6.4], "r²SCAN+rVV10": [-5.2, -5.1, -5.0], "optB88-vdW": [-6.9, -6.5, -6.1], "RPBE": [-18.6, -16.2, -14.4], "range": [13.4, 11.1, 9.4], "range_without_RPBE": [2.1, 1.7, 1.4]}}}, "in_rev-vdW-DF2": {"apart": {"HCOOH*": "O to 1 Ir", "CHOH*": "C to 1 Ir", "O*": "O to 3 Ir"}, "along_the_path": {"before": {"eV_against_the_top_on_the_structures_mesh": -0.41, "parting_O1–C2_Å": 1.43, "bonded": "O to 2 Ir; C to 1 Ir"}, "top": {"eV_against_the_top_on_the_structures_mesh": 0.0, "parting_O1–C2_Å": 2.02, "bonded": "O to 2 Ir; C to 1 Ir"}, "after": {"eV_against_the_top_on_the_structures_mesh": -0.79, "parting_O1–C2_Å": 3.19, "bonded": "O to 3 Ir; C to 1 Ir"}}, "at_the_top": {"bonds_to_the_slab_Å": {"O1–Ir(s)": [2.04, 2.06], "C2–Ir(s)": [1.99]}, "own_bonds_Å": {"C2–H3": 1.1, "C2–O4": 1.32, "O4–H5": 0.99}, "bader_charge_e": -0.52, "bader_charges_e": {"O1": -0.74, "C2": 0.64, "H3": 0.1, "O4": -1.07, "H5": 0.55}, "work_function_eV": {"the_layer_alone": 5.55, "with_it": 5.49}, "wavenumbers_cm-1": "332i 113 146 268 303 374 491 574 622 960 1166 1256 1357 3032 3239", "to_the_nearest_spectators_Å": ["H3–F(l) 2.91", "O4–F(l) 3.11", "O1–P(l) 3.61"], "structure_Å": "O1 0.00 0.00 1.37; C2 -0.02 1.97 1.83; H3 -0.95 1.80 2.38; O4 0.98 2.19 2.66; H5 1.78 2.47 2.13; Ir(s) -1.33 0.06 -0.18; Ir(s) 1.34 0.03 -0.18; Ir(s) 0.00 2.45 -0.10; F(l) -2.89 3.91 2.89; F(l) 2.79 -0.33 2.91; P(l) -2.66 -2.31 2.15"}}, "doubts": ["The barrier to getting through the layer from the gas has no estimate here, and may be what limits this step."], "run_times": ["a search for a fragment's layers with the learned potential PET-MAD (128 atoms): 2,328 s on 16 vCPUs (AMD EPYC).", "anneals by molecular dynamics, and relaxations with a learned potential, and not DFT (108 atoms): 124 s on one shared H100.", "relaxations with a learned potential, and not DFT (108 atoms): 2 s on one shared H100.", "rev-vdW-DF2 relaxation of a slab in our DFT code, 5 runs (108 atoms): 72 to 132 s each on 16 vCPUs (AMD EPYC).", "rev-vdW-DF2 single point on a slab in our DFT code, with a search for lower electronic states, 3 runs (108 to 113 atoms): 36 to 739 s each on 16 vCPUs (AMD EPYC, Intel Xeon).", "a search for a fragment's poses with the learned potential PET-MAD (101 atoms): 772 s on 16 vCPUs (AMD EPYC).", "a search for a step's saddles with the learned potential PET-MAD, 2 runs (101 to 113 atoms): 635 to 2,602 s each on 16 vCPUs (AMD EPYC, Intel Xeon).", "a search for a fragment's poses among spectators with the learned potential PET-MAD (113 atoms): 489 s on 16 vCPUs (AMD EPYC).", "rev-vdW-DF2 search for a saddle and its ends in our DFT code, with the learned potential PET-MAD choosing the steps (113 atoms): 3,112 s on 16 vCPUs (Intel Xeon).", "r²SCAN+rVV10 single point on a slab in our DFT code, with a search for lower electronic states, 2 runs (108 to 113 atoms): 253 to 1,184 s each on 16 vCPUs (AMD EPYC, Intel Xeon).", "optB88-vdW single point on a slab in our DFT code, with a search for lower electronic states, 2 runs (108 to 113 atoms): 64 to 126 s each on 16 vCPUs (AMD EPYC, Intel Xeon).", "RPBE single point on a slab in our DFT code, with a search for lower electronic states, 2 runs (108 to 113 atoms): 71 to 79 s each on 16 vCPUs (AMD EPYC).", "rev-vdW-DF2 force constants of an adsorbate by finite differences in our DFT code (113 atoms): 952 s on 16 vCPUs (Intel Xeon)."]}